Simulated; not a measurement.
{"formula": "Pt7Sb", "space_group": "Fm-3m", "property": "Bader charges", "method": {"name": "r²SCAN, with Bader's analysis of the density", "program": "our DFT code", "known_error": "In our tests on over 100 crystals, our DFT code's and VASP's mean charges of an element differed by 0.01 e in the median, and by about 0.3 e at most, in perchlorates, where our DFT code's match a calculation with all the electrons."}, "notes": ["Sites are numbered by element in the order of the structure's list, and are given only where an element's atoms differ by 0.05 e or more.", "A Bader charge is not an oxidation state: in a salt it's usually smaller, and in an alloy it also counts how the atoms share the space.", "Our own script averages the atoms' charges, and gives any maximum of the density on a bond between two like atoms of a non-metal or metalloid to those atoms.", "Electrons between the atoms, as in an electride, count as an atom's unless the density has a maximum there.", "The values leave out spin–orbit coupling."], "structure": {"cell": {"a": 7.985}, "sites": [["Pt", "4a", 0, 0, 0], ["Pt", "24d", 0, 0.25, 0.25], ["Sb", "4b", 0.5, 0.5, 0.5]], "relaxed_in": "r²SCAN", "starting_structure": "a calculated one from the Materials Project"}, "values": {"mean_charges_e": {"Pt": -0.16, "Sb": 1.14}, "charges_of_unlike_sites_e": {"Pt1": -0.04, "Pt2": -0.18}, "mean_basin_volumes_Å3": {"Pt": 16.1, "Sb": 14.4}}, "ground_state": {"method": "r²SCAN", "program": "our DFT code", "energy_above_hull_meV_per_atom": 34, "magnetic_order": "none"}, "run_times": {"this_property": ["Our DFT code, r²SCAN single point with Bader charges (8 atoms, 9×9×9 k-mesh): 7 s on 4 vCPUs (AMD EPYC)."]}}